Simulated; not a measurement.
{"formula": "LaCrGa5", "space_group": "P4/mmm", "property": "electric field gradients and quadrupole couplings", "method": {"name": "r²SCAN", "program": "dft", "known_error": "In our tests on 74 crystals, none a known magnet or with a U, 83 quadrupole couplings lay typically 10% from the measured ones, but small ones can be far off, and in four salts with nearly degenerate d orbitals Fe's Mössbauer splittings were mostly 1.6 to 3 times too large."}, "notes": ["The gradients are for atoms at rest. Vzz is the tensor's principal value of largest size. A coupling is the size of eQVzz/h, for the isotope's tabulated quadrupole moment Q (Stone, IAEA, INDC(NDS)-0833, 2021). A site's number counts its element's sites in the structure's order.", "The gradients are those of the magnetic state, whose order, uneven filling of the orbitals or slight distortion can give a site a gradient or an asymmetry that the structure's symmetry forbids. Where it makes a site's atoms differ, the largest is given. An NQR line leaves out the hyperfine field of that order, which would split it.", "The remaining notes are on the crystal's structure and ground state.", "r²SCAN puts the magnetic metals Cr, Fe and Co too low in energy beside many of their compounds, so one that has been made can seem unstable, most of all where that element is among its competing phases.", "r²SCAN can give a metal moments that are too large, or that the real one lacks, and can choose the wrong order."], "caution": "Some of these results are doubtful; see the notes after them.", "values": {"sites": {"La": {"Vzz_1e21_V_per_m2": -4.85, "asymmetry": 0.0, "isotope": "139La", "quadrupole_coupling_size_MHz": 24.2, "highest_NQR_line_MHz": 5.18}, "Cr": {"Vzz_1e21_V_per_m2": -1.01, "asymmetry": 0.0, "isotope": "53Cr", "quadrupole_coupling_size_MHz": 3.66, "highest_NQR_line_MHz": 1.83}, "Ga1": {"Vzz_1e21_V_per_m2": 5.42, "asymmetry": 0.0, "Vzz_axis": "along c", "isotope": "69Ga", "quadrupole_coupling_size_MHz": 22.4, "highest_NQR_line_MHz": 11.2}, "Ga2": {"Vzz_1e21_V_per_m2": 12.2, "asymmetry": 0.48, "Vzz_axis": "at right angles to c", "isotope": "69Ga", "quadrupole_coupling_size_MHz": 50.3, "highest_NQR_line_MHz": 26.1}}}, "structure": {"cell": {"a": 4.455, "c": 7.091}, "sites": [["La", "1a", 0, 0, 0], ["Cr", "1b", 0, 0, 0.5], ["Ga", "1c", 0.5, 0.5, 0], ["Ga", "4i", 0, 0.5, 0.3114]], "relaxed_in": "r²SCAN", "starting_structure": "a guess, made by putting other elements into a known structure and scaling its cell"}, "ground_state": {"method": "r²SCAN", "program": "dft", "energy_above_hull_meV_per_atom": 132, "magnetic_order": "antiferromagnetic", "kind_of_order_is_decided_in_this_method": false}, "notes_on_the_results": {"notes": ["By Löwdin's projections, Ga1's p orbital along the axis of Vzz holds 0.55 electrons, and the two across it 0.66 each on average; Ga2's p orbital along the axis of Vzz holds 0.49 electrons, and the two across it 0.74 each on average. These counts move charge from anions to cations, so they compare only between sites with like neighbours, and to about 0.03 electron. In our tests such counts followed large changes of a gradient, but not always those of about 10%.", "At La and Cr, a coarser mesh of k-points may change the gradient by up to a quarter, or by 0.04 × 10²¹ V/m² where it is small.", "The remaining notes are on the crystal's structure and ground state.", "The magnetic order is undecided, since the lowest states are too close to rank with confidence."]}, "run_times": {"this_property": ["r²SCAN single point with electric field gradients, 2 runs (14 atoms, spin-polarised): 19 s (324 k-points) and 30 s (726 k-points) on 16 vCPUs (AMD EPYC).", "r²SCAN single point (14 atoms, 324 k-points, spin-polarised): 28 s on 16 vCPUs (AMD EPYC).", "Together these used 21 vCPU-minutes."]}}